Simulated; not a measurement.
{"formula": "Hf2FePdBi2", "space_group": "I-42d", "property": "spin–orbit splittings at the band edges", "method": {"name": "r²SCAN with spin–orbit coupling", "program": "dft", "known_error": "In our tests on 11 semiconductors with no atom heavier than tellurium, r²SCAN's split-off energies were typically 5% under the measured ones (in Carrier and Wei, arXiv:cond-mat/0403409), while its gaps are usually too narrow, and its spin splittings have had only one test against measurement (Sakano et al., arXiv:1205.3005)."}, "notes": ["The bands, and so the gap, were made self-consistent with spin–orbit coupling, with no atom moved.", "Coordinates of k are in the reciprocal axes of the conventional cell.", "The remaining notes are on the crystal's structure and ground state.", "r²SCAN puts the magnetic metals Cr, Fe and Co too low in energy beside many of their compounds, so one that has been made can seem unstable, most of all where that element is among its competing phases."], "caution": "The crystal's structure or ground state is in some doubt; see the notes after the results.", "structure": {"cell": {"a": 6.327, "c": 12.523}, "sites": [["Hf", "8d", 0.2377, 0.25, 0.125], ["Fe", "4a", 0, 0, 0], ["Pd", "4b", 0, 0, 0.5], ["Bi", "8d", 0.7638, 0.25, 0.125]], "relaxed_in": "r²SCAN", "starting_structure": "a calculated one from the Open Quantum Materials Database"}, "values": {"r²SCAN_gap_without_the_coupling_eV": 0.73, "r²SCAN_gap_with_the_coupling_eV": 0.79, "valence_top_at": "zone-boundary point k = (0.5, 0.5, 0)", "conduction_bottom_at": "Γ", "valence_spin_splitting_meV": 0, "valence_spin_splitting_coefficient_α_eV_Å": 0.08, "conduction_spin_splitting_meV": 0, "conduction_spin_splitting_coefficient_α_eV_Å": "under 0.05"}, "ground_state": {"method": "r²SCAN", "program": "dft", "energy_above_hull_meV_per_atom": 69, "magnetic_order": "none"}, "notes_on_the_results": {"notes": ["Without the coupling, neither edge is a threefold level that lies clear of the other bands, so no split-off energy is given.", "Spins at the valence edge: the band's two branches lie within 1 meV of each other. Near the zone-boundary point k = (0.5, 0.5, 0) they part by 2αk, with a linear coefficient α of 0.08 eV Å along [0 0 1], under 0.05 along [1 1 0], and next to nothing at right angles to both. The spins keep mostly to one axis, along [1 −1 0]. Their component along it makes up 100% of their squared length, with each direction of k weighted by its splitting squared. The points that are equivalent to it, or nearly, have other axes, and over them all the share is 50%. Rashba's pattern makes up 50% of the spins' squared length, with the same weights.", "Spins at the conduction edge: the band's two branches lie within 1 meV of each other. Near Γ they have no splitting that is linear in k, or one with a coefficient under 0.05 eV Å. The fit gives about 0.045, which is too small to be resolved here.", "The remaining notes are on the crystal's structure and ground state.", "Spin–orbit coupling narrows the gap in r²SCAN little, if at all. In our tests on such compounds of Pb, Bi or Po, that gap was typically 20 to 30% narrower than HSE06's, which may itself be too wide."]}, "run_times": {"this_property": ["r²SCAN+SOC single point with band energies (12 atoms, 75 k-points, with a search for the band edges over many further k-points): 52 s on 16 vCPUs (AMD EPYC)."]}}